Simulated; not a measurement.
{"formula": "Ba2Pd7", "space_group": "R-3m", "property": "electric field gradients and quadrupole couplings", "method": {"name": "r²SCAN", "program": "our DFT code", "known_error": "In our tests on 74 crystals, 83 quadrupole couplings of various elements lay typically 10% from the measured ones, and within 25% four times in five, though small ones can be far off."}, "notes": ["The gradients are for atoms at rest. Vzz is the tensor's principal value of largest size. A coupling is the size of eQVzz/h, for the isotope's tabulated quadrupole moment Q (Stone, IAEA, INDC(NDS)-0833, 2021). A site's number counts its element's sites in the structure's order."], "caution": "Some of these results are doubtful; see the notes after them.", "structure": {"cell": {"a": 5.591, "c": 39.998}, "sites": [["Ba", "6c", 0, 0, 0.3527], ["Ba", "6c", 0, 0, 0.449], ["Pd", "3a", 0, 0, 0], ["Pd", "6c", 0, 0, 0.1127], ["Pd", "6c", 0, 0, 0.2211], ["Pd", "9d", 0.5, 0, 0.5], ["Pd", "18h", 0.1661, 0.8339, 0.7242]], "relaxed_in": "r²SCAN", "starting_structure": "a calculated one from the Alexandria database"}, "values": {"sites": {"Ba1": {"Vzz_1e21_V_per_m2": 1.65, "asymmetry": 0.0, "Vzz_axis": "along c", "isotope": "137Ba", "quadrupole_coupling_size_MHz": 9.41, "highest_NQR_line_MHz": 4.71}, "Ba2": {"Vzz_1e21_V_per_m2": 11.3, "asymmetry": 0.0, "Vzz_axis": "along c", "isotope": "137Ba", "quadrupole_coupling_size_MHz": 64.7, "highest_NQR_line_MHz": 32.3}, "Pd1": {"Vzz_1e21_V_per_m2": -10.2, "asymmetry": 0.0, "isotope": "105Pd", "quadrupole_coupling_size_MHz": 163, "highest_NQR_line_MHz": 48.8}, "Pd2": {"Vzz_1e21_V_per_m2": -3.74, "asymmetry": 0.0, "isotope": "105Pd", "quadrupole_coupling_size_MHz": 59.6, "highest_NQR_line_MHz": 17.9}, "Pd3": {"Vzz_1e21_V_per_m2": -3.66, "asymmetry": 0.0, "isotope": "105Pd", "quadrupole_coupling_size_MHz": 58.5, "highest_NQR_line_MHz": 17.5}, "Pd4": {"Vzz_1e21_V_per_m2": -3.64, "asymmetry": 0.58, "isotope": "105Pd", "quadrupole_coupling_size_MHz": 58.0, "highest_NQR_line_MHz": 16.5}, "Pd5": {"Vzz_1e21_V_per_m2": -8.27, "asymmetry": 0.38, "isotope": "105Pd", "quadrupole_coupling_size_MHz": 132, "highest_NQR_line_MHz": 38.6}}}, "ground_state": {"method": "r²SCAN", "program": "our DFT code", "energy_above_hull_meV_per_atom": 0, "magnetic_order": "none"}, "notes_on_the_results": {"notes": ["The gradient at Pd1, Pd2, Pd3, Pd4 and Pd5 is what is left of large parts that cancel. In our repeats of gradients over 0.3 × 10²¹ V/m² that passed our other checks, our DFT code's and VASP's sizes differed by over a quarter at 3 of 36 sites of Pd and 12 of 55 of Pt.", "At Pd1, Pd2, Pd3, Pd4 and Pd5, a coarser mesh of k-points may change the gradient by up to a quarter, or by 0.04 × 10²¹ V/m² where it is small."]}, "run_times": {"this_property": ["Our DFT code, r²SCAN single point with electric field gradients, 2 runs (18 atoms): 12 s (338 k-points) and 19 s (675 k-points) on 16 vCPUs (AMD EPYC)."]}}